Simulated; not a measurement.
{"material": "amorphous C₈₆H₁₄ at 3.024 g/cm³", "family": "covalent amorphous films", "design": {"base": "C", "second": "H", "second_percent": 14, "third": null, "third_percent": 0, "fourth": null, "fourth_percent": 0, "packing": 95}, "nominal_atomic_percent": {"C": 86.0, "H": 14.0}, "method": "One cell of this glass, which learned potentials quenched from the melt and DFT then relaxed. One cell's values scatter about the glass's. Springs hindered gas molecules from forming while it was hot, and where there is Si they also hinder any O from bonding to C or H. The density is an input. So fast a quench leaves far more dangling bonds than a real film has, and the composition may really crystallise or unmix. VASP then calculated the cells in r²SCAN+rVV10 at one k-point, without spin. A cell counts as relaxed if no force is over 0.15 eV/Å. A learned potential proposes how the ions follow a strain or a field, and directions in which it slides are pinned. That can leave one cell's modulus a fifth too high. The moduli are Voigt's averages, an upper bound. Neighbours are counted within 0.4 Å of the sum of their covalent radii but not across four-membered rings, and their means are over the atoms other than hydrogen. The mean bond length averages each kind of bond's median, and leaves out bonds to hydrogen. The formation energy is from the elements' crystals and molecules, whose runs had their own cutoff and k-meshes, with no correction. The electrons' responses are plain r²SCAN's. The spectrum is of independent electrons on a finer mesh, with the empty bands raised by HSE06's shift. The index is at 633 nm, from ε∞ in a finite field, with that spectrum's dispersion. A defect's absorption can pull a cell's index below √ε∞.", "check_against_measurements": {"summary": "Against measurements on deposited films, at their measured densities, this method's mean error, and its root-mean-square error in a change, were: Young's modulus 15% high and 31% (9 cases, and 4 with no value); index 31% high and 76% (10 cases, and 7 with no value); dielectric constant κ 4% low and 23% (13 cases, and 1 with no value). Over amorphous materials of all sorts, they were 1% high and 2% for 50 bond lengths, and 1% high and 13% for 53 coordination numbers. The index did no better than predicting no change. No formation energy or thermal conductivity was compared.", "properties": {"Young's modulus": {"bar": "missed, with an error in a change of 31%, against a bar of 22% and 143% for predicting no change", "least_change_taken_as_resolved": "37%"}, "dielectric constant κ": {"bar": "missed, with an error in a change of 23%, against a bar of 15% and 40% for predicting no change", "least_change_taken_as_resolved": "27%"}, "mean bond length": {"bar": "missed, with an error in a change of 2.7% among films, against a bar of 2% and 22% for predicting no change", "least_change_taken_as_resolved": "4%"}, "mean coordination number": {"bar": "missed, with an error in a change of 13% (15% among films), against a bar of 10% and 69% for predicting no change", "least_change_taken_as_resolved": "17%"}}, "failed": {"refractive index": "an error in a change of 76%, against a bar of 3.5% and 18% for predicting no change"}}, "atoms_in_the_cell": {"C": 97, "H": 16}, "density_g_per_cm3": 3.024, "youngs_modulus_gpa": 674.271, "mean_coordination": 3.711, "mean_bond_length_angstrom": 1.513, "formation_energy_ev_per_atom": 0.442, "pressure_gpa": 23.638, "bulk_modulus_gpa": 366.709, "shear_modulus_gpa": 282.465, "hse06_gap_between_levels_at_gamma_ev": 0.41, "failures": ["It gave no response to a field. Its gap in r²SCAN is under 0.25 eV, which is too narrow for a finite field."], "structure_from_the_learned_potential": {"cubic_cell_side_angstrom": 8.656, "positions_angstrom": {"C": [[5.771, 7.021, 8.578], [1.632, 7.377, 1.166], [8.462, 5.73, 5.468], [2.884, 5.508, 2.821], [2.518, 4.948, 5.084], [6.459, 5.467, 7.132], [3.037, 0.549, 6.76], [8.594, 8.321, 3.375], [2.484, 8.488, 1.825], [0.528, 1.507, 0.426], [1.785, 5.118, 0.136], [1.002, 0.49, 3.778], [1.575, 2.264, 5.372], [5.784, 2.764, 1.121], [5.075, 2.75, 6.062], [6.618, 2.558, 3.313], [0.646, 6.535, 2.091], [1.029, 6.833, 7.295], [1.205, 7.997, 8.254], [6.3, 6.07, 4.164], [7.982, 6.709, 1.404], [6.216, 3.577, 2.215], [8.026, 6.399, 0.133], [6.517, 0.683, 8.655], [3.248, 7.103, 7.987], [4.232, 1.074, 0.641], [0.508, 5.723, 8.19], [0.25, 6.934, 3.49], [5.143, 1.155, 8.042], [3.145, 1.462, 3.627], [5.445, 0.423, 5.873], [2.443, 6.552, 6.836], [5.322, 1.637, 5.267], [4.429, 1.716, 3.016], [5.211, 6.126, 6.509], [4.724, 4.023, 5.336], [2.075, 2.986, 1.463], [0.963, 3.741, 7.098], [5.257, 2.539, 7.463], [2.806, 0.776, 0.531], [5.832, 6.773, 2.835], [5.45, 1.907, 3.85], [7.974, 4.609, 3.415], [1.26, 4.238, 1.267], [7.392, 1.515, 2.448], [5.115, 5.736, 1.951], [4.467, 2.212, 1.606], [5.639, 3.393, 8.458], [3.691, 4.159, 2.969], [6.935, 1.791, 0.995], [1.043, 4.739, 4.955], [4.625, 0.168, 7.023], [7.826, 5.962, 4.113], [3.388, 3.769, 4.475], [2.16, 2.766, 7.68], [7.641, 4.785, 6.425], [3.836, 7.775, 2.067], [7.624, 0.234, 7.698], [7.54, 4.219, 2.059], [2.707, 6.339, 0.568], [0.203, 0.387, 8.213], [1.401, 5.178, 2.442], [0.707, 3.458, 5.689], [3.476, 3.364, 1.678], [2.459, 1.913, 6.567], [0.652, 1.192, 4.988], [4.661, 7.647, 3.306], [0.055, 7.069, 6.187], [5.503, 6.79, 5.237], [7.402, 7.715, 6.765], [2.756, 2.434, 4.528], [5.951, 4.751, 8.354], [6.353, 8.021, 5.566], [7.758, 3.469, 5.63], [6.989, 6.694, 7.797], [3.629, 6.274, 1.774], [1.934, 2.033, 0.331], [4.693, 7.266, 7.54], [6.037, 8.145, 0.853], [2.578, 8.497, 8.032], [0.752, 4.409, 3.548], [5.175, 4.476, 2.838], [7.503, 0.072, 2.743], [5.804, 4.588, 4.252], [7.113, 3.68, 4.254], [4.744, 8.545, 1.274], [4.32, 4.973, 6.451], [2.867, 5.155, 6.506], [5.616, 5.7, 0.598], [4.177, 6.875, 4.422], [8.102, 2.528, 0.395], [6.872, 7.583, 1.999], [8.451, 3.77, 1.166], [2.252, 4.287, 7.587], [2.172, 0.542, 3.117], [3.131, 6.02, 4.221], [8.639, 4.608, 7.476]], "H": [[2.812, 0.023, 5.84], [0.534, 7.722, 5.493], [0.977, 3.36, 3.406], [1.142, 6.848, 4.098], [7.838, 2.702, 8.022], [4.476, 4.46, 7.369], [2.622, 7.133, 5.955], [7.354, 2.626, 6.178], [1.694, 2.469, 2.324], [8.301, 1.57, 4.836], [8.415, 1.872, 2.541], [6.959, 8.3, 4.723], [5.055, 8.577, 3.651], [0.543, 1.053, 1.415], [0.52, 0.559, 5.853], [3.753, 4.052, 0.874]]}}, "structure_relaxed_by_dft": {"cubic_cell_side_angstrom": 8.656, "positions_angstrom": {"C": [[5.761, 7.025, 8.57], [1.618, 7.366, 1.155], [8.441, 5.734, 5.44], [2.868, 5.516, 2.806], [2.496, 4.946, 5.066], [6.421, 5.478, 7.113], [3.051, 0.517, 6.78], [8.591, 8.343, 3.377], [2.475, 8.48, 1.821], [0.542, 1.525, 0.41], [1.753, 5.097, 0.122], [1.012, 0.492, 3.818], [1.65, 2.285, 5.407], [5.784, 2.768, 1.103], [5.071, 2.753, 6.05], [6.62, 2.564, 3.285], [0.64, 6.536, 2.089], [1.008, 6.84, 7.282], [1.2, 7.998, 8.25], [6.287, 6.077, 4.155], [7.968, 6.721, 1.406], [6.211, 3.579, 2.202], [8.005, 6.416, 0.138], [6.518, 0.691, 8.65], [3.233, 7.093, 7.985], [4.235, 1.072, 0.649], [0.48, 5.749, 8.184], [0.243, 6.948, 3.483], [5.135, 1.149, 8.034], [3.137, 1.477, 3.609], [5.431, 0.418, 5.85], [2.421, 6.532, 6.836], [5.332, 1.646, 5.256], [4.429, 1.731, 3.006], [5.168, 6.129, 6.511], [4.709, 4.028, 5.318], [2.079, 2.98, 1.472], [0.87, 3.881, 7.023], [5.267, 2.537, 7.449], [2.808, 0.751, 0.555], [5.824, 6.793, 2.838], [5.45, 1.915, 3.835], [7.965, 4.622, 3.397], [1.252, 4.228, 1.259], [7.405, 1.528, 2.438], [5.107, 5.745, 1.944], [4.47, 2.212, 1.593], [5.642, 3.39, 8.44], [3.696, 4.171, 2.956], [6.942, 1.794, 0.976], [1.016, 4.75, 4.937], [4.608, 0.169, 7.018], [7.814, 5.98, 4.095], [3.392, 3.778, 4.442], [2.445, 2.719, 7.745], [7.587, 4.806, 6.372], [3.824, 7.768, 2.062], [7.627, 0.244, 7.689], [7.543, 4.22, 2.032], [2.693, 6.319, 0.556], [0.195, 0.386, 8.225], [1.389, 5.177, 2.427], [0.683, 3.451, 5.679], [3.475, 3.368, 1.675], [2.525, 1.915, 6.653], [0.778, 1.112, 5.119], [4.654, 7.651, 3.298], [0.025, 7.065, 6.176], [5.471, 6.788, 5.237], [7.387, 7.716, 6.756], [2.743, 2.463, 4.455], [5.942, 4.754, 8.342], [6.345, 8.011, 5.568], [7.736, 3.464, 5.596], [6.969, 6.702, 7.786], [3.625, 6.269, 1.757], [1.988, 2.014, 0.346], [4.671, 7.268, 7.535], [6.045, 8.147, 0.851], [2.576, 8.481, 8.038], [0.737, 4.415, 3.534], [5.174, 4.493, 2.824], [7.513, 0.084, 2.725], [5.798, 4.59, 4.238], [7.106, 3.681, 4.232], [4.751, 8.549, 1.286], [4.285, 4.964, 6.445], [2.826, 5.126, 6.496], [5.606, 5.702, 0.586], [4.156, 6.877, 4.413], [8.106, 2.537, 0.366], [6.865, 7.598, 2.005], [8.449, 3.765, 1.153], [2.166, 4.199, 7.562], [2.152, 0.533, 3.118], [3.11, 6.033, 4.211], [8.571, 4.663, 7.425]], "H": [[2.799, 0.011, 5.854], [0.465, 7.719, 5.462], [0.976, 3.363, 3.41], [1.125, 6.849, 4.106], [7.857, 2.702, 7.988], [4.436, 4.444, 7.36], [2.619, 7.109, 5.953], [7.337, 2.618, 6.141], [1.688, 2.472, 2.333], [8.374, 1.355, 5.192], [8.428, 1.881, 2.537], [6.954, 8.279, 4.718], [5.011, 8.588, 3.678], [0.58, 1.11, 1.417], [0.922, 0.423, 5.933], [3.731, 4.061, 0.868]]}}, "run_times": ["melt and quenches on learned NEPs in LAMMPS, and an anneal on PET-MAD-S 1.6, 6 runs (113 to 114 atoms): 8,054 to 8,229 s each on 4 vCPUs (AMD EPYC).", "r²SCAN+rVV10 relaxation in VASP, 5 runs (113 to 114 atoms): 273 to 507 s each on 16 vCPUs (AMD EPYC, Intel Xeon).", "a step, with no result, 4 runs: 45 to 1,068 s each on 16 vCPUs (AMD EPYC, Intel Xeon).", "r²SCAN+rVV10 elastic constants in VASP, 5 runs (113 to 114 atoms): 437 to 1,024 s each on 16 vCPUs (AMD EPYC, Intel Xeon).", "HSE06 levels in VASP, 4 runs (113 to 114 atoms): 54 to 363 s each on 16 vCPUs (AMD EPYC, Intel Xeon).", "r²SCAN optical spectrum in VASP, 4 runs (113 to 114 atoms): 234 to 343 s each on 16 vCPUs (AMD EPYC, Intel Xeon)."]}